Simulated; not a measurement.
{"formula": "K4Ge(P2S6)2", "space_group": "C2/c", "property": "relaxed structure and ground state", "method": {"name": "PBE0", "program": "dft", "in_general": "The crystal is relaxed with density functional theory in a plane-wave PAW code, using PBE0, a hybrid functional with a quarter of exact exchange, with spin. DFT starts from a learned potential's guess (PET-MAD or PET-OMat) where that lies near the starting structure, and from the starting structure too where the guess goes far. A few collinear magnetic orders are tried wherever a moment survives, and the relaxation keeps the starting symmetry unless such an order lowers it. All this is at 0 K, for perfectly ordered crystals, without zero-point energy, spin–orbit coupling, a Hubbard U or long-range dispersion forces. Here r²SCAN relaxes each crystal first and searches its magnetic orders. PBE0 then relaxes it again on a coarser k-mesh, and its energy is corrected to the usual mesh by the change that r²SCAN shows between the two. In HSE06, where we tested it, that leaves an error of about 2 meV per atom in an insulator, and up to 20 in a metal. Where both functionals give a crystal no moments and a gap of over 0.15 eV, and r²SCAN shows that the coarser mesh displaces its structure, that is corrected in the same way.", "caveats": ["Here k is in the reciprocal axes of the conventional cell. PBE0 is meant for wide gaps. In our tests, those that it put under 5 eV were 0.5 eV too wide on average, though ZnO's and AgCl's were a little too narrow."]}, "structure": {"cell": {"a": 12.682, "b": 8.114, "c": 23.577, "beta": 101.59}, "sites": [["K", "8f", 0.1051, 0.0779, 0.1781], ["K", "8f", 0.1885, 0.484, 0.5438], ["Ge", "4e", 0, 0.5389, 0.25], ["P", "8f", 0.0998, 0.2968, 0.8739], ["P", "8f", 0.1437, 0.4345, 0.3823], ["S", "8f", 0.0372, 0.3126, 0.4162], ["S", "8f", 0.0563, 0.3242, 0.6804], ["S", "8f", 0.0804, 0.2146, 0.9492], ["S", "8f", 0.1369, 0.3781, 0.2921], ["S", "8f", 0.195, 0.1744, 0.8314], ["S", "8f", 0.2041, 0.0852, 0.5783]], "relaxed_in": "PBE0", "starting_structure": "a measured one from the Crystallography Open Database", "before_relaxation": {"space_group": "C2/c", "cell": {"a": 12.169, "b": 7.838, "c": 23.185, "beta": 100.19}, "sites": [["K", "8f", 0.0974, 0.0821, 0.1841], ["K", "8f", 0.1862, 0.4786, 0.5458], ["Ge", "4e", 0, 0.5367, 0.25], ["P", "8f", 0.0955, 0.2906, 0.874], ["P", "8f", 0.1473, 0.4357, 0.3834], ["S", "8f", 0.0406, 0.3019, 0.4192], ["S", "8f", 0.0655, 0.3275, 0.6797], ["S", "8f", 0.0764, 0.2097, 0.9511], ["S", "8f", 0.1413, 0.3722, 0.2922], ["S", "8f", 0.1899, 0.159, 0.8285], ["S", "8f", 0.1951, 0.0711, 0.5783]]}}, "values": {"volume_Å3_per_atom": 28.29, "density_g_per_cm3": 2.06, "formation_energy_eV_per_atom": -0.749, "band_gap_eV": 4.09, "least_direct_gap_eV": 4.15, "magnetic_order": "none"}, "measured": ["Measured at an unlisted temperature: a = 12.169 Å, b = 7.838 Å, c = 23.185 Å and β = 100.19° (Morris et al., Journal of the American Chemical Society, 2012; COD 4119038). The relaxed volume is 9.2% larger. In the measured cell, the relaxed fractional coordinates put every atom within 0.19 Å of its measured place."], "notes_on_the_results": {"notes": ["Relaxed K₄Ge(P₂S₆)₂: space group C2/c, 42 atoms in the primitive cell, 28.29 Å³ per atom, 2.06 g/cm³", "Neighbours: K1 has 6 S at 3.17 to 3.59 Å [3 more S at 4.09 to 4.16 Å]. K2 has 7 S at 3.33 to 3.59 Å [3 more S at 4.08 to 4.18 Å]. Ge has 4 S (2 at 2.22 and 2 at 2.24 Å) [GeS₄ tetrahedron, angles 107 to 120°]. P1 and P2 have 3 S at 1.96 to 2.16 Å and 1 P at 2.25 Å. S1 and S6 have 1 P at 1.97 Å and 3 K at 3.17 to 3.59 Å. S2 has 1 P at 2.14 Å, 1 Ge at 2.22 Å (P–S–Ge 96°) and 1 K at 3.32 Å. S3 and S5 have 1 P at 1.96 to 1.98 Å and 2 K at 3.28 to 3.45 Å. S4 has 1 P at 2.16 Å, 1 Ge at 2.24 Å (P–S–Ge 101°) and 2 K at 3.59 Å. The shortest K–P distance is 3.76 Å.", "Formation energy: −0.749 eV per atom, from bcc K (space group Im-3m), Ge (space group Fd-3m), black P (space group Cmce; measured enthalpies usually start from red P or else from white P, which lies higher) and orthorhombic S₈ (space group Fddd).", "Magnetism: no moments.", "r²SCAN had relaxed the crystal to 26.76 Å³ per atom.", "Band gap (PBE0): 4.09 eV, indirect, from the zone-boundary point k = (0.5, 0.5, −0.5) to a point near k = (0, 0.17, 0). The least direct gap is 4.15 eV, at Γ. On this structure r²SCAN's gap is 2.64 eV, from a point near k = (0.46, 0.02, −0.55) to a point near k = (0, 0.17, 0), and its least direct gap is 2.69 eV. Here k is in the reciprocal axes of the conventional cell. PBE0 is meant for wide gaps. In our tests, those that it put under 5 eV were 0.5 eV too wide on average, though ZnO's and AgCl's were a little too narrow."]}, "run_times": {"this_calculation": ["The learned potential PET-MAD, first guess at the structure, which DFT may not use (42 atoms): 14 s on 4 vCPUs (AMD EPYC).", "r²SCAN single point, 4 runs (42 atoms): from 13 s (36 k-points) to 22 s (9 k-points) on 16 vCPUs, summing to 70 s.", "r²SCAN relaxation (42 atoms, 12 k-points, 6 steps): 21 s on 16 vCPUs (AMD EPYC).", "PBE0 relaxation (42 atoms, 9 k-points, 9 steps): 4.7 min on 32 vCPUs (AMD EPYC).", "r²SCAN single point with band energies, 3 runs (42 atoms, 9 k-points): from 39 s (bands at 34 k-points) to 74 s (bands at 41 k-points) on 16 vCPUs, summing to 2.6 min.", "PBE0 single point with band energies (42 atoms, 9 k-points, bands at 4 k-points): 85 s on 32 vCPUs (AMD EPYC).", "Together these used 4.4 vCPU-hours."]}}